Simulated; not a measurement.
{"formula": "Ba2HgS5", "space_group": "Pnma", "property": "relaxed structure and ground state", "method": {"name": "BEEF-vdW", "program": "VASP 6.6.1", "in_general": "The crystal is relaxed with density functional theory in VASP, a plane-wave PAW code, using BEEF-vdW, a nonlocal van der Waals functional that was trained on molecules, solids and surfaces, with spin. DFT starts from a learned potential's guess (PET-MAD or PET-OMat) where that lies near the starting structure, and from the starting structure too where the guess goes far. A few collinear magnetic orders are tried wherever a moment survives, and the relaxation keeps the starting symmetry unless such an order lowers it. All this is at 0 K, for perfectly ordered crystals, without zero-point energy, spin–orbit coupling or a Hubbard U. VASP gives the energies, forces and stresses, and our own optimiser moves the atoms and the cell, with the stress corrected for the finite cutoff."}, "structure": {"cell": {"a": 12.328, "b": 8.857, "c": 8.547}, "sites": [["Ba", "8d", 0.1897, 0.0062, 0.1437], ["Hg", "4c", 0.4915, 0.25, 0.9856], ["S", "4c", 0.1777, 0.25, 0.4426], ["S", "4c", 0.3049, 0.25, 0.9085], ["S", "4c", 0.473, 0.25, 0.4325], ["S", "8d", 0.0676, 0.5542, 0.8089]], "relaxed_in": "BEEF-vdW", "starting_structure": "a measured one from the Crystallography Open Database", "before_relaxation": {"space_group": "Pnma", "cell": {"a": 12.19, "b": 8.677, "c": 8.371}, "sites": [["Ba", "8d", 0.1895, 0.0067, 0.1435], ["Hg", "4c", 0.491, 0.25, 0.9878], ["S", "4c", 0.177, 0.25, 0.4436], ["S", "4c", 0.3062, 0.25, 0.9091], ["S", "4c", 0.4736, 0.25, 0.4327], ["S", "8d", 0.0674, 0.5513, 0.8046]]}}, "values": {"volume_Å3_per_atom": 29.16, "density_g_per_cm3": 4.52, "formation_energy_eV_per_atom": -1.198, "band_gap_eV": 1.72, "least_direct_gap_eV": 1.72, "magnetic_order": "none"}, "measured": ["Measured at an unlisted temperature: a = 12.190 Å, b = 8.677 Å and c = 8.371 Å (Islam et al., Inorganic Chemistry, 2014; COD 4338118). The relaxed volume is 5.4% larger. In the measured cell, the relaxed fractional coordinates put every atom within 0.05 Å of its measured place."], "notes_on_the_results": {"notes": ["Relaxed Ba₂HgS₅: space group Pnma, 32 atoms in the primitive cell, 29.16 Å³ per atom, 4.52 g/cm³", "Neighbours: Ba has 9 S at 3.21 to 3.53 Å. Hg has 2 S at 2.38 and 2.39 Å (179° apart) [2 more S at 3.34 Å]. S1 has 1 Hg at 2.38 Å and 4 Ba (2 at 3.28 and 2 at 3.35 Å). S2 has 1 Hg at 2.39 Å and 4 Ba (2 at 3.21 and 2 at 3.27 Å). S3 has 2 S at 2.09 Å (112° apart) and 4 Ba (2 at 3.50 and 2 at 3.53 Å). S4 has 1 S at 2.09 Å and 3 Ba (1 at 3.23, 1 at 3.28 and 1 at 3.34 Å).", "Formation energy: −1.198 eV per atom, from bcc Ba (space group Im-3m), fcc Hg (space group Fm-3m, not its usual form; BEEF-vdW hardly binds mercury, so this is a much expanded insulator, and not the metal) and orthorhombic S₈ (space group Fddd).", "Magnetism: no moments survive from a start with parallel spins.", "Band gap (BEEF-vdW): 1.72 eV, direct, at a point near k = (0, 0, 0.42). Here k is in the reciprocal axes of the conventional cell."]}, "run_times": {"this_calculation": ["The learned potential PET-MAD, first guess at the structure, which DFT may not use (32 atoms): 11 s on 4 vCPUs (AMD EPYC).", "VASP, BEEF-vdW single point, 2 runs (32 atoms): 3.3 min (8 k-points, spin-polarised, light settings) and 4.1 min (24 k-points) on 32 vCPUs (AMD EPYC).", "The learned potential PET-OMat, finite-difference Hessian to precondition DFT's relaxation (32 atoms): 15 s on 4 vCPUs (AMD EPYC).", "VASP, BEEF-vdW relaxation (32 atoms, 8 k-points, 3 steps): 6.2 min on 32 vCPUs (AMD EPYC).", "VASP, BEEF-vdW single point with band energies (32 atoms, 18 k-points, bands at 59 k-points): 19 min on 32 vCPUs (AMD EPYC).", "Together these used 17 vCPU-hours."]}}